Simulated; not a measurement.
{"formula": "SrNi2S3", "space_group": "P4_12_12", "property": "band gap under pressure", "method": {"name": "r²SCAN, from cells of slightly less and more volume with the shape and atoms relaxed, at 0 K", "program": "dft", "known_error": "In our tests of r²SCAN on nine mostly stiff crystals without moments, the gap's dE/d ln V was on average 1.0 eV from the measured one and its dE/dP 7 meV per GPa, though a soft crystal's error per GPa can be many times that."}, "caution": "Some of these results are doubtful; see the notes after them.", "structure": {"cell": {"a": 6.4, "c": 11.767}, "sites": [["Sr", "4a", 0.2028, 0.2028, 0], ["Ni", "8b", 0.0021, 0.2502, 0.3754], ["S", "4a", 0.7475, 0.7475, 0], ["S", "8b", 0.1927, 0.2516, 0.7476]], "relaxed_in": "r²SCAN", "starting_structure": "a guess, made by putting other elements into a known structure and scaling its cell"}, "values": {"gap_slope_with_pressure_meV_per_GPa": 43.1, "gap_slope_with_log_volume_eV": -2.56, "least_direct_gap_slope_with_log_volume_eV": null, "hydrostatic_bulk_modulus_GPa": 59.4}, "ground_state": {"method": "r²SCAN", "program": "dft", "energy_above_hull_meV_per_atom": 83, "band_gap_eV": 0.64, "magnetic_order": "none"}, "notes_on_the_results": {"notes": ["With 2% less and more volume (steps of 0.02 in ln V), and the shape and atoms relaxed, the pressure changes by +1.25 and −1.13 GPa, which is a bulk modulus of 59.4 GPa. Each 1% of volume changes a by 0.38% and c by 0.24%.", "The r²SCAN gap changes by +49 meV when squeezed and by −53 meV when stretched, so dE/d ln V is −2.56 eV and dE/dP is 43.1 meV per GPa.", "The least direct gap changes by +52 meV when squeezed and by −62 meV when stretched. Those make no single slope. The squeezed side alone gives a dE/d ln V of −2.62 eV and the stretched side −3.11, and neither counts as a result.", "The remaining notes are on the crystal's structure and ground state.", "At its size, the gap in r²SCAN is typically 20 to 40% too narrow, by our tests, and can be under half the real one."]}, "run_times": {"this_property": ["r²SCAN relaxation in a fixed cell, 5 runs (24 atoms, 96 k-points): from 17 s (1 step) to 45 s (5 steps) on 16 vCPUs (AMD EPYC), summing to 2.7 min.", "r²SCAN single point with band energies, 3 runs (24 atoms, 75 k-points, bands at 49 k-points): 24 to 27 s each on 16 vCPUs (AMD EPYC), summing to 76 s.", "Together these used 64 vCPU-minutes."]}}